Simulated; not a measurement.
{"formula": "HfZr4N", "space_group": "C2/c", "property": "pair of antisites", "of": {"defect": "Hf and Zr on each other's sites", "charge": 0}, "method": {"name": "r²SCAN supercell, relaxed in a fixed cell", "program": "dft", "known_error": "It wasn't checked against measurement; in our tests larger cells changed it by up to 0.52 eV, and may change it by more where the two atoms aren't neighbours or leave their sites."}, "notes": ["Two nearby atoms of unlike elements, from among Hf and Zr, were exchanged in a supercell of 72 atoms that repeats every 11.8 Å, and all atoms were relaxed in the fixed cell.", "An element's sites are numbered in the order in which the structure lists them.", "The values leave out spin–orbit coupling."], "values": {"energy_to_exchange_two_nearby_atoms_eV": -0.04}, "structure": {"cell": {"a": 14.256, "b": 5.655, "c": 6.122, "beta": 104.21}, "sites": [["Hf", "4e", 0, 0.0834, 0.25], ["Zr", "8f", 0.1019, 0.4111, 0.952], ["Zr", "8f", 0.2033, 0.0747, 0.6575], ["N", "4c", 0.25, 0.25, 0]], "relaxed_in": "r²SCAN", "starting_structure": "a calculated one from the Alexandria database"}, "ground_state": {"method": "r²SCAN", "program": "dft", "energy_above_hull_meV_per_atom": 34, "magnetic_order": "none"}, "notes_on_the_results": {"notes": ["The cheapest pair is Hf–Zr1 (3.19 Å), whose exchange takes −0.04 eV. Since that is below zero, the crystal is lower with some atoms exchanged than in this order.", "The mean distance to the atoms that were nearest to each site goes from 3.25 to 3.26 Å with Zr on Hf's site (3 Hf and 9 Zr, which end at 3.19 to 3.35 Å) and from 2.25 to 2.22 Å with Hf on Zr1's site (1 N).", "A learned potential (PET-OMat) gave DFT its first guesses, and found no other low minimum by pushing the atoms around this pair, leaving aside any in which it goes back. Also relaxed: Hf–Zr1 (3.31 Å), at the same energy; Hf–Zr1 (3.25 Å), at the same energy; Hf–Zr2 (3.21 Å), 0.03 eV higher; Hf–Zr2 (3.33 Å), 0.03 eV higher."]}, "run_times": {"this_property": ["The learned potential PET-OMat, relaxations of a supercell with an antisite pair (72 atoms, 5 defect positions): 21 s on 16 vCPUs (Intel Xeon).", "r²SCAN relaxation in a fixed cell, 6 runs (72 atoms, 12 k-points, 4 steps): 78 s to 2.8 min each on 16 vCPUs (Intel Xeon), summing to 13 min.", "r²SCAN single point, 16 runs: from 69 s (12 atoms, 600 k-points) to 12 min (72 atoms, 100 k-points) on 16 vCPUs, summing to 88 min.", "r²SCAN single point (12 atoms, 72 k-points): 18 s on 4 vCPUs (Intel Xeon).", "Together these used 27 vCPU-hours.", "Its runs, timed or not, include those on the perfect crystal."]}}